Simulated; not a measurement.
{"formula": "Cr5Ge3", "space_group": "I4/mcm", "property": "a structure, formation energy and energy above competing phases from up to four learned potentials", "method": {"name": "a look by learned potentials, starting from the crystal as relaxed in r²SCAN", "program": "UPET 0.3.1; MACE 0.3.16; ASE 3.30", "run_in": "the learned potential PET-OMATPES", "as_run": ["Learned potentials relaxed the crystal again, with its symmetry kept, so the structure and all values here come from their relaxations and not from DFT's. They give no moments and no gap. This is PET-OMATPES's structure."], "in_general": "Up to four learned potentials, and not DFT, relax the crystal, its elements and its likeliest competing phases: PET-MAD 1.6 and PET-OMATPES, which learned r²SCAN, and PET-OMat and MACE-MPA-0, which learned PBE. The first that suits it gives the values. None has dispersion or tells magnetic orders apart. For nine in ten dense, nonmagnetic crystals, volume was within 1% of r²SCAN's, and energy above competing phases within 25 meV per atom. ASE relaxes each structure, and our own scripts compare their energies. A gas is taken as a solid, with a fixed correction to r²SCAN's gas in the potentials that learned that functional.", "caveats": ["In our tests against r²SCAN, PET-OMATPES's formation energies were typically 0.2 eV too low for each Cr (with a scatter of 0.15)."]}, "notes": ["potential | learned from | space group | volume (Å³ per atom) | formation energy (eV per atom) | height above the lowest mixture (meV per atom) | height above the formula's lowest other listed structure (meV per atom)", "In our tests against r²SCAN, PET-OMATPES's formation energies were typically 0.2 eV too low for each Cr (with a scatter of 0.15).", "Fixed settings of the potentials' relaxations of a crystal and its competing phases, unless a run says otherwise: BFGS moves the atoms and the cell together, in steps of up to 0.15 Å, until the forces are under 0.003 eV/Å or ten energies in a row lie within 0.04 meV per atom. It stops after 300 steps, or fewer in a cell of over 20 atoms, and has then settled only if its energy moved by under 2 meV per atom in the last fifth of those steps."], "values": {"volume_in_a_learned_potential_at_its_own_relaxed_structure_in_Å³_per_atom": 13.95, "formation_energy_in_a_learned_potential_at_its_own_relaxed_structures_in_eV_per_atom": -0.108, "energy_above_competing_phases_in_a_learned_potential_at_its_own_relaxed_structures_in_meV_per_atom": 7}, "structure": {"cell": {"a": 9.737, "c": 4.964}, "sites": [["Cr", "4b", 0, 0.5, 0.25], ["Cr", "16k", 0.0761, 0.2319, 0], ["Ge", "4a", 0, 0, 0.25], ["Ge", "8h", 0.1668, 0.6668, 0]], "relaxed_in": "r²SCAN", "starting_structure": "a calculated one from the Materials Project"}, "notes_on_the_results": {"notes": ["Learned potentials relaxed the crystal again, with its symmetry kept, so the structure and all values here come from their relaxations and not from DFT's. They give no moments and no gap. This is PET-OMATPES's structure.", "Relaxed Cr₅Ge₃: space group I4/mcm, 16 atoms in the primitive cell, 13.95 Å³ per atom, 7.11 g/cm³", "{\"group\": \"I4/mcm\", \"cell\": {\"a\": 9.514, \"c\": 4.932}, \"sites\": [[\"Cr\", \"4b\", 0, 0.5, 0.25], [\"Cr\", \"16k\", 0.0791, 0.2301, 0], [\"Ge\", \"4a\", 0, 0, 0.25], [\"Ge\", \"8h\", 0.1643, 0.6643, 0]]}", "Neighbours: Cr1 has 10 Cr (2 at 2.47 and 8 at 2.95 Å) and 4 Ge at 2.53 Å. Cr2 has 6 Ge (2 at 2.52, 2 at 2.62 and 2 at 2.78 Å) and 5 Cr (1 at 2.57, 2 at 2.89 and 2 at 2.95 Å). Ge1 has 2 Ge at 2.47 Å and 8 Cr at 2.62 Å. Ge2 has 10 Cr (4 at 2.52, 2 at 2.53 and 4 at 2.78 Å).", "PET-OMATPES | r²SCAN | I4/mcm | 13.95 | −0.108 | −3 | 7", "PET-OMat | PBE | I4/mcm | 13.20 | 0.008 | 102 | −33", "MACE-MPA-0 | PBE | I4/mcm | 12.96 | 0.010 | 102 | −41", "Each potential's energies are on its own scale. It relaxed the elements too, and the listed phases that were likeliest to compete: 3 compounds of other formulas and one other structure of this formula. In PET-OMATPES the energy above these competing phases is 7 meV per atom, which is the height above the lowest other listed structure.", "PET-MAD is left out, since it learned from calculations without spin. Given the above, the following numbers count as no result, and can be far off. PET-MAD gave a volume of 12.44 Å³ per atom, a formation energy of 0.065 eV per atom, a height of 148 meV per atom above the lowest mixture and a height of −71 meV per atom above the formula's lowest other listed structure.", "In PET-OMATPES, the lowest mixture is 83% Cr₃Ge (structure by analogy, space group Fm-3m) and 17% elemental Ge (space group Fd-3m), by atoms. In PET-OMat, MACE-MPA-0 and PET-MAD, it is 83% Cr₃Ge (from the Materials Project, space group Pm-3n) and 17% elemental Ge (space group Fd-3m), by atoms. In each potential, the formula's lowest other listed structure is Cr₅Ge₃ (structure by analogy, space group P6_3/mcm).", "Relaxing the crystal took 12 steps in PET-OMATPES (from PET-OMat's result), 13 steps in PET-OMat and 9 steps in MACE-MPA-0."]}, "run_times": {"this_calculation": ["The learned potentials MACE-MPA-0, PET-MAD, PET-OMat and PET-OMATPES, relaxation in each, 9 runs: from 22 s (4 atoms) to 84 s (76 atoms) on 4 vCPUs (AMD EPYC), summing to 5.0 min."]}}